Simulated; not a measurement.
{"formula": "Ti2FePd9", "space_group": "P4/mmm", "property": "orbital make-up of the electronic states", "method": {"name": "r²SCAN, with Löwdin's projections of the states", "program": "our DFT code", "known_error": "In our tests on 61 crystals, our DFT code and VASP agreed within 0.05 eV on a centre and 1 point on a share nine times in ten, but another choice of orbitals often changes a share by 10 to 60% of itself, and typically moves a centre by 0.1 eV, or by 0.3 for an early metal's d and 0.7 for a metal's p."}, "notes": ["Our DFT code projects the states on free atoms' orbitals, made orthogonal by Löwdin's method, and our own script averages over energy, so counts and shares are approximate.", "A shell's centre is the mean energy of the middle 80% of its filled states, over all its element's atoms, and its marks are the means around their 10% and 90% points. Its count includes its share of the bonds, so a formally empty shell has one too.", "Energies are from the Fermi level, and states are counted down to −12 eV, or −17 for Ti 3d. A shell may have gaps between its marks, so its centre is a mean and needn't be a level. Weight in a distant band can pull a mark far out, and the centre too.", "Densities of states are of both spins, and are converged to about 5%, except beside narrow peaks and in dips. Those at the Fermi level are averaged over about 0.1 eV, so beside a steep edge they take in its tail.", "The rest of the states lies in shells that aren't named, such as most elements' outer s, or in no orbital, as between the atoms. Most metals' empty p shells aren't projected on, so their neighbours' counts and shares take in part of that weight.", "The remaining notes are on the crystal's structure and ground state.", "r²SCAN can give a metal moments that are too large, or that the real one lacks, and can choose the wrong order."], "values": {"filled_shells": {"Ti 3d": {"electrons_per_atom": 2.6, "centre_eV": -2.59, "lower_mark_eV": -5.0, "upper_mark_eV": -0.5}, "Fe 3d": {"electrons_per_atom": 6.3, "centre_eV": -4.15, "lower_mark_eV": -5.5, "upper_mark_eV": -1.2}, "Pd 4d": {"electrons_per_atom": 9.3, "centre_eV": -3.08, "lower_mark_eV": -5.0, "upper_mark_eV": -1.0}}, "states_at_the_fermi_level_per_eV_per_atom": 0.26, "mean_states_per_eV_per_atom_in_ranges_from_the_fermi_level": {"−1.5 to 0 eV": 0.96, "−0.3 to 0 eV": 0.61, "0 to 0.3 eV": 0.16, "0 to 1.5 eV": 1.01}, "shares_at_the_fermi_level_percent": {"Pd 4d": 54, "Ti 3d": 16, "Fe 3d": 10, "the rest": 20}, "states_at_the_fermi_level_per_eV_per_atom_of_its_element": {"Ti 3d": 0.25, "Fe 3d": 0.3, "Pd 4d": 0.18}}, "structure": {"cell": {"a": 3.882, "c": 11.663}, "sites": [["Ti", "2g", 0, 0, 0.3292], ["Fe", "1a", 0, 0, 0], ["Pd", "1c", 0.5, 0.5, 0], ["Pd", "2e", 0, 0.5, 0.5], ["Pd", "2h", 0.5, 0.5, 0.334], ["Pd", "4i", 0, 0.5, 0.1678]], "relaxed_in": "r²SCAN", "starting_structure": "a calculated one from the Alexandria database"}, "ground_state": {"method": "r²SCAN", "program": "our DFT code", "energy_above_hull_meV_per_atom": 0, "magnetic_order": "antiferromagnetic"}, "notes_on_the_results": {"notes": ["Within 1.5 eV of the Fermi level the density of states, per eV and atom and averaged over about 0.1 eV, is highest (1.82) at +1.15 eV. Within 1.5 eV of the Fermi level it is lowest (0.15) at +0.20 eV."]}, "run_times": {"this_property": ["Our DFT code, r²SCAN single point with density of states (24 atoms, 225 k-points, 1,377-point k-mesh for the density of states, spin-polarised): 7.7 min on 16 vCPUs (AMD EPYC)."]}}